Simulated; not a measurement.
{"formula": "LuNiGe2", "space_group": "Cmcm", "property": "relaxed structure and formation energy", "method": {"name": "r²SCAN", "program": "dft", "known_error": "On alloys and other crystals with few anions or none in our tests, it missed measured formation enthalpies by 0.05 eV per atom and volumes by 1.5% on average. Its competing phases and elements may have used any of our builds. Put on one zero, their energies agreed within 0.13 meV per atom in nine of ten, but about one magnetic run in fifty ended in another state."}, "notes": ["A learned potential took the relaxation's first steps, and DFT finished it. No distortion of lower symmetry was looked for, except any that an order of spins or orbitals brings, so the crystal may be unstable against one.", "The hull is built from a list of measured and predicted phases of these elements, in the same method. Most of those were relaxed by a learned potential and then loosely by DFT, which in a few left the potential's cell as it was.", "In our tests the cohesive energies of 22 transition metals missed by 0.4 eV per atom on average, and a compound carries its elements' errors in proportion.", "The states at the Fermi level are averaged over about 0.1 eV.", "A label such as Ge1 counts that element's sites, in the structure's order.", "The formation energy is relative to hcp Lu (ferromagnetic in r²SCAN, unlike the real metal; the moments lower that metal by about 25 meV per Lu atom), ferromagnetic fcc Ni and diamond Ge.", "A real form can lie above another if it is made at high pressure or temperature. DFT can also misrank two forms, as r²SCAN puts rutile above anatase, and hcp Co above bcc."], "values": {"formation_energy_eV_per_atom": -0.634, "energy_above_hull_meV_per_atom": 27, "cohesive_energy_eV_per_atom": 4.82, "band_gap_eV": 0.0, "states_at_fermi_level_per_eV_per_atom": 0.35, "unenhanced_sommerfeld_coefficient_mJ_per_K2_per_mol_of_atoms": 0.83, "density_g_per_cm3": 9.3, "volume_Å3_per_atom": 16.91, "magnetic_order": "none", "dimensions_of_bonding": 3, "is_polar": false, "nearest_neighbours_Å": {"Ni–Ge": 2.26, "Lu–Ge": 3.04}, "neighbours": {"Lu": "10 Ge at 3.04 to 3.19 Å and 4 Ni at 3.05 Å", "Ni": "5 Ge (1 at 2.26, 2 at 2.36 and 2 at 2.38 Å) and 4 Lu at 3.05 Å", "Ge1": "1 Ni at 2.26 Å, 2 Ge at 2.46 Å and 6 Lu (4 at 3.04 and 2 at 3.19 Å)", "Ge2": "4 Ni (2 at 2.36 and 2 at 2.38 Å), 4 Ge at 2.83 Å and 4 Lu (2 at 3.10 and 2 at 3.18 Å) [distorted cuboctahedron]"}, "shortest_distances_of_other_pairs_Å": {"Ni–Ni": 3.8, "Lu–Lu": 3.95}, "lowest_mixture_of_other_formulas": [{"formula": "LuNiGe3", "space_group": "Cmmm", "share_of_atoms": 0.417, "formation_energy_eV_per_atom": -0.522, "structure_is_from": "the Materials Project"}, {"formula": "Lu3Ni2Ge4", "space_group": "C2/m", "share_of_atoms": 0.375, "formation_energy_eV_per_atom": -0.77, "structure_is_by_analogy": true}, {"formula": "LuNi2Ge2", "space_group": "I4/mmm", "share_of_atoms": 0.208, "formation_energy_eV_per_atom": -0.65, "structure_is_from": "the Materials Project"}], "energy_above_that_mixture_meV_per_atom": 8}, "measured": ["Measured on LuNiGe2 (Immm): volume 16.95 Å³/atom (293 K, diffraction)."], "structure": {"cell": {"a": 3.949, "b": 16.888, "c": 4.057}, "sites": [["Lu", "4c", 0, 0.107, 0.25], ["Ni", "4c", 0, 0.3252, 0.25], ["Ge", "4c", 0, 0.459, 0.25], ["Ge", "4c", 0, 0.7482, 0.25]], "relaxed_in": "r²SCAN", "before_relaxation": {"source": "a calculated one from the Materials Project", "space_group": "Cmcm", "cell": {"a": 3.92, "b": 16.719, "c": 4.026}, "sites": [["Lu", "4c", 0, 0.108, 0.25], ["Ni", "4c", 0, 0.3248, 0.25], ["Ge", "4c", 0, 0.4586, 0.25], ["Ge", "4c", 0, 0.7482, 0.25]]}}, "notes_on_the_results": {"notes": ["The crystal lies 27 meV per atom above another structure of this formula, a measured one (COD 4310640) in space group Immm. That structure has a formation energy of −0.661 eV per atom and 16.8 Å³ per atom, and is listed with 16 atoms in its primitive cell. On its own mesh of k-points, that structure's gap is zero in r²SCAN.", "The relaxed crystal is itself among the listed phases, one from the Materials Project, and the Materials Project or the COD lists a sample in its space group.", "No lower state came from starting with parallel or opposed spins."]}, "run_times": {"relaxation_and_ground_state": ["r²SCAN single point, 8 runs (8 atoms): from 11 s (280 k-points, light settings) to 30 s (280 k-points, spin-polarised, light settings) on 4 vCPUs (AMD EPYC), summing to 2.5 min.", "r²SCAN single point, 4 runs (16 atoms, spin-polarised, light settings): from 11 s (140 k-points) to 24 s (144 k-points) on 16 vCPUs (AMD EPYC), summing to 62 s.", "r²SCAN relaxation, 2 runs (8 atoms): 11 s (320 k-points, 5 steps) and 16 s (630 k-points, 6 steps) on 16 vCPUs (AMD EPYC).", "r²SCAN single point with band energies (8 atoms, 384 k-points, bands at 292 k-points): 15 s on 16 vCPUs (AMD EPYC).", "Together these used 38 vCPU-minutes."]}}